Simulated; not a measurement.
{"formula": "La8MgCo2", "space_group": "C2/m", "property": "magnetic ground state among collinear orders", "method": {"name": "r²SCAN", "program": "dft", "known_error": "On metals of V to Ni other than oxides and halides in our tests, it told rightly whether a magnet has a net moment or is an antiferromagnet in 82 of 96, made strong magnets' net moments 14% too large on average, and gave moments to 13 of 22 that have no magnetic order. Its competing phases and elements may have used any of our builds. Put on one zero, their energies agreed within 0.13 meV per atom in nine of ten, but about one magnetic run in fifty ended in another state."}, "notes": ["The moments are spins alone, and a site's is that within a sphere whose radius is about 0.4 of its atom's shortest bond.", "A label such as La2 counts that element's sites, in the structure's order.", "The polarisation is averaged over about 0.1 eV.", "Moments that are too large can reverse the polarisation's sign, as they do in iron.", "r²SCAN puts the magnetic metals Cr, Fe and Co too low in energy beside many of their compounds, so one that has been made can seem unstable, most of all where that element is among its competing phases.", "In our tests r²SCAN made most magnetic metals' net moments too large, a few by over half. A weak moment can be several times too large, and even a large one may not be real."], "caution": "Some of these results are doubtful; see the notes after them.", "structure": {"cell": {"a": 13.132, "b": 8.006, "c": 6.665, "beta": 93.54}, "sites": [["La", "4i", 0.1148, 0, 0.5655], ["La", "4i", 0.4026, 0, 0.2942], ["La", "8j", 0.1628, 0.2785, 0.1856], ["Mg", "2a", 0, 0, 0], ["Co", "4i", 0.2188, 0, 0.9793]], "relaxed_in": "r²SCAN", "starting_structure": "a calculated one from the Alexandria database"}, "values": {"magnetic_order": "ferromagnetic", "kind_of_order_is_decided_in_this_method": false, "net_moment_μB_per_formula_unit": 0.79, "magnetisation_T": 0.026, "site_moments_μB": {"La2": 0.09, "Co": 0.17}, "spin_polarisation_at_fermi_level_percent": 0, "list_of_orders": [{"order": "spins opposed in all of the Co–Co pairs at 4.09 Å", "energy_meV_per_magnetic_atom": -0.5}, {"order": "parallel spins", "energy_meV_per_magnetic_atom": 0}, {"order": "no moments", "energy_meV_per_magnetic_atom": 8.0}]}, "ground_state": {"method": "r²SCAN", "program": "dft", "energy_above_hull_meV_per_atom": 84}, "notes_on_the_results": {"notes": ["By their coarse meshes of k-points, the list's energies can be several meV off.", "The magnetic order is undecided, since the lowest states are too close to rank with confidence. One of them has opposed spins and no net moment, and the values are for another. DFT often gives a metal weak moments that the real one lacks, so this one's may not be real.", "No state is clearly lower than this one, of those found from 14 collinear starts. The list's distances and energies, per magnetic atom, are from rougher runs with fewer k-points, on the structure relaxed from parallel spins. With the full k-points, and relaxed only where that promised a gain, the best other state lies 0.1 meV per magnetic atom higher. One rougher run, whose opposed spins are slight within the atomic spheres, ended 0.7 meV per magnetic atom above parallel spins, and isn't counted among the other states. The atoms that count as magnetic here are 1/4 of the La and all of the Co."]}}